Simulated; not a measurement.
{"property": "hyperfine couplings of a paramagnetic defect, as ESR and ENDOR would see them", "host": "crystalline InGaZnO₄, with Ga and Zn ordered in rows", "formula": "InGaZnO4", "defect": "N on a site of O next to N on a site of O", "symbol": "N_O–N_O", "charge": 2, "spin_S": "1", "lies_on": "site 1 of O's 4 kinds (2 Ga and 2 Zn at a mean 1.99 Å in the crystal) and site 4 of O's 4 kinds (3 In and 1 Zn at a mean 2.12 Å in the crystal)", "method": "Every coupling is calculated by DFT, and not measured, in the plane-wave PAW program VASP 6.6.1 (a patched build), with the tensors as in Szász, Hornos, Marsman and Gali (Phys. Rev. B 88, 075202). Each is under its method's name: the screened hybrid HSE06; DD-PBE0, an unscreened hybrid with a share of 1/ε∞ = 0.247 of exact exchange (with ε∞ from r²SCAN in our DFT code); the meta-GGA r²SCAN; or the GGA PBEsol. With less exact exchange a trapped carrier tends to spread further. The cell has 168 sites, on r²SCAN's lattice from our DFT code, with one mean-value k-point, a cutoff of 405 eV and the PAW files Ga_d_GW, In_d, N, O and Zn_GW. The starting structure and the spin came from an earlier search over sites, shapes and spins, in r²SCAN and HSE06 in our DFT code. HSE06 relaxed it at that spin, aiming at forces under 0.05 eV/Å. Each method was then made self-consistent at that one structure and spin, from HSE06's orbitals. To show the one k-point's error, which is probably smaller in the hybrids, PBEsol was also run on a 2×2×2 Monkhorst–Pack mesh. The contact term includes VASP's perturbative term for the core's polarisation at N and O, which VASP finds with a GGA's potential in every method. It leaves out the frozen core's polarisation at Ga, In and Zn. The calculation is scalar-relativistic, with no spin–orbit coupling, and so has no g shift and no orbital term. It has no vibrations either. Nuclear spins, moments and abundances are from EasySpin's table, after Stone (IAEA INDC(NDS)-0658 and 0650). For Zn the quadrupole moment is from Stone's later table (INDC(NDS)-0833).", "lab_check": "For nuclei other than transition-metal guests' own, the method passed its check against 73 measured couplings of 45 centres: HSE06's median error in a coupling's size was 7%, with 65 within 30%. DD-PBE0's was 7%, r²SCAN's 10% and PBEsol's 19%. HSE06's median error in 16 measured quadrupole couplings' sizes was 8%, and 58 of 71 centres had the point group of their source's model. Signs weren't checked, and many of the measured values were read from abstracts or from others' tables. Another 8 measured centres have no finished calculation.", "known_error": "In tests in HSE06 on a few centres, the largest coupling of the atom with the most spin changed by up to 7% in a cell twice as large (5 centres, in SiC, AlN, Si₃N₄ and HfO₂), by up to 3% with a higher cutoff and finer grids (9 centres), and by under 1% when relaxed further (10). In the first two of those tests, weaker couplings changed by up to 11% and 6%. All of those were at the Γ point. For five more centres in smaller cells of InGaZnO₄, In₂O₃ and ZnO, three of them at a mean-value point, the higher cutoff and finer grids changed none by over 4%. In narrower gaps the spin reaches further, and the errors are larger: for Se⁺ in Si, in PBEsol, 512 sites on a mesh changed the nearest Si's coupling by about 20%, and a weaker one by over a factor of two. Each PAW file was tested on a few small radicals or free ions, against all-electron X2C in PySCF in the same functional, with the coupling's operator by our own code. Each isotope below has VASP's error in a for the worst test with s-like spin, and for the worst with pure p or d spin, whose a comes from polarisation alone, where there was such a test. Those errors are percentages of the all-electron HSE06 value, and a positive one lies on the side away from zero. With p or d spin, much of r²SCAN's and PBEsol's difference from HSE06 in a is this error in the core's treatment, so b and the atoms' spins compare the functionals more fairly. The field gradients weren't tested in that way. Quadrupole couplings of B, Zn, Ga, Ge and In may be somewhat off. Searching 61 defects again, with three times the random moves, found a lower state at 7 of their 183 stable charges (4%).", "definitions": "Couplings are for H = S·A·I, with the state's whole spin S, and include the sign of the isotope's magnetic moment. The isotropic part a is the contact term. The axial part b is half of the dipolar principal value of largest size, so an axial tensor has a + 2b along its axis and a − b across it. At g = 2, 28.0 MHz splits a line by 1 mT. Vzz is the electric field gradient's principal value of largest size, and η is |Vxx − Vyy|/|Vzz|. In the methods other than HSE06, b and Vzz are from the principal values whose axes lie nearest to HSE06's. An atom's spin is the net spin, in electrons, of all the space that is nearer to it than to any other atom, so a vacancy's is shared among its neighbours. The parts by angular momentum are those within its PAW sphere, which misses much of a diffuse orbital and can take in some of a neighbour's. Places are in Å from the defect's middle. They and the axes are in the Cartesian frame of the primitive cell below. A small v is a vacancy.", "notes": ["Another state, with S = 0, was relaxed too, and in HSE06 lies 0.04 eV above this one, which is too close to tell which is the ground state."], "structure_in_HSE06": {"in_words": "One N lies between the sites, with 1 N at 1.29 Å, 1 Zn at 2.01 Å and 1 In at 2.22 Å. One N lies 0.61 Å from a 4-fold site of O, with 1 N at 1.29 Å, 1 Ga at 2.00 Å and 2 Zn at 2.08 to 2.19 Å. A 4-fold site of O is empty, 1.27 Å from the N and 2.54 Å from the N. Those two atoms are 1.29 Å apart.", "atoms_as_element_x_y_z_spin": ["N 0.05 -0.02 -0.06 0.97", "N 0.77 -0.41 0.92 0.68", "Ga 2.55 0.49 1.12 0.06", "Zn -1.09 0.59 1.47 0.04", "Zn 0.85 -2.49 1.07 0.05", "In 0.98 -0.60 -2.00 0.04", "In -2.57 -0.61 -2.00 0.00", "In -0.78 2.49 -1.99 0.00", "O -2.36 1.33 -2.88 0.00", "O 0.81 1.36 -2.79 0.01", "O 2.65 0.47 -0.82 0.03", "O -0.81 -1.42 -2.92 0.01", "O 0.89 -2.52 -0.93 0.02", "O 2.35 0.39 3.24 0.01", "Ga 0.86 -0.49 3.89 0.00", "O -2.59 -0.56 1.35 0.01"]}, "spin_on_all_atoms_by_element": {"HSE06": {"Ga": 0.06, "In": 0.04, "N": 1.65, "O": 0.15, "Zn": 0.09}, "DD-PBE0": {"Ga": 0.06, "In": 0.04, "N": 1.65, "O": 0.15, "Zn": 0.09}, "r²SCAN": {"Ga": 0.06, "In": 0.04, "N": 1.61, "O": 0.18, "Zn": 0.1}, "PBEsol": {"Ga": 0.07, "In": 0.06, "N": 1.52, "O": 0.23, "Zn": 0.12}, "PBEsol on the mesh": {"Ga": 0.07, "In": 0.06, "N": 1.52, "O": 0.23, "Zn": 0.12}}, "isotopes": {"¹⁴N": {"I": "1", "γ/2π_MHz/T": 3.078, "Q_barn": 0.02044, "natural_abundance_percent": 99.632, "tests_on_radicals": {"with s-like spin": {"all_electron_a_in_HSE06_MHz": 127, "VASP's_error_percent": {"HSE06": 2, "r²SCAN": 13, "PBEsol": 5}}, "with pure p spin": {"all_electron_a_in_HSE06_MHz": 26.2, "VASP's_error_percent": {"HSE06": 6, "r²SCAN": 67, "PBEsol": 22}}, "VASP's_error_in_b_in_HSE06_percent": 3}}, "¹¹⁵In": {"I": "9/2", "γ/2π_MHz/T": 9.386, "Q_barn": 0.77, "natural_abundance_percent": 95.71, "tests_on_radicals": {"with s-like spin": {"all_electron_a_in_HSE06_MHz": 3007, "VASP's_error_percent": {"HSE06": -3, "r²SCAN": 0, "PBEsol": 1}}, "with pure p spin": {"all_electron_a_in_HSE06_MHz": -489, "VASP's_error_percent": {"HSE06": -3, "r²SCAN": 2, "PBEsol": -2}}, "VASP's_error_in_b_in_HSE06_percent": 0}}, "⁶⁹Ga": {"I": "3/2", "γ/2π_MHz/T": 10.248, "Q_barn": 0.171, "natural_abundance_percent": 60.108, "tests_on_radicals": {"with s-like spin": {"all_electron_a_in_HSE06_MHz": 1783, "VASP's_error_percent": {"HSE06": -1, "r²SCAN": -3, "PBEsol": 0}}, "with pure p spin": {"all_electron_a_in_HSE06_MHz": -310, "VASP's_error_percent": {"HSE06": 22, "r²SCAN": 31, "PBEsol": 5}}, "VASP's_error_in_b_in_HSE06_percent": -2}}, "⁶⁷Zn": {"I": "5/2", "γ/2π_MHz/T": 2.669, "Q_barn": 0.122, "natural_abundance_percent": 4.1, "tests_on_radicals": {"with s-like spin": {"all_electron_a_in_HSE06_MHz": 577, "VASP's_error_percent": {"HSE06": -2, "r²SCAN": -1, "PBEsol": 0}}, "VASP's_error_in_b_in_HSE06_percent": 3}}, "¹⁷O": {"I": "5/2", "γ/2π_MHz/T": -5.774, "Q_barn": -0.0256, "natural_abundance_percent": 0.038, "tests_on_radicals": {"with s-like spin": {"all_electron_a_in_HSE06_MHz": -275, "VASP's_error_percent": {"HSE06": 3, "r²SCAN": 15, "PBEsol": 6}}, "with pure p spin": {"all_electron_a_in_HSE06_MHz": -58.8, "VASP's_error_percent": {"HSE06": 5, "r²SCAN": 69, "PBEsol": 19}}, "VASP's_error_in_b_in_HSE06_percent": 2}}}, "about_the_shells": "No symmetry was imposed on the runs. The approximate point group has those of the crystal's operations that keep the nearby atoms within 0.07 Å (0.2 Å in a flexible network, if its bonds match), and the main spins and their couplings within 15%, in HSE06 or on a mesh if one was run. Spins and tensors are averaged over it, since the supercell and its k-point often have less symmetry than the defect. Where they split like nuclei by more than that, the group found is too low. A shell is the nuclei of one element that lie about as far from the defect's middle and whose principal values match within about 5% of the largest, by symmetry or by chance. Its values are their mean, and its place, neighbours and axis are those of one of them. Only the defect's own atoms, those with the most spin and the most strongly coupled are given, and none that lies nearly as close to the defect's image in the next cell. The values are for one frozen structure, whose spin can be gathered on fewer atoms than ESR finds. A real centre that hops or tunnels between like distortions shows their average, and one on another of the host's sites may differ.", "approximate_point_group": "C1", "shells": [{"nucleus": "¹⁴N", "count": 1, "role": "the defect's own and the one with the most spin in HSE06", "place_Å": "0.05 -0.02 -0.06", "neighbours": "1 N at 1.29 Å, 1 Zn at 2.01 Å and 1 In at 2.22 Å", "spin_on_each_atom": {"HSE06": 0.966, "DD-PBE0": 0.965, "r²SCAN": 0.943, "PBEsol": 0.887, "PBEsol on the mesh": 0.886}, "spin_in_its_sphere_in_HSE06": {"s": 0.024, "p": 0.638}, "isotropic_a_MHz": {"HSE06": 17.4, "DD-PBE0": 17.1, "r²SCAN": 29.9, "PBEsol": 11.0, "PBEsol on the mesh": 11.0}, "core's_part_of_a_in_HSE06_MHz": -25.7, "axial_b_MHz": {"HSE06": -13.3, "DD-PBE0": -13.3, "r²SCAN": -13.1, "PBEsol": -11.7, "PBEsol on the mesh": -11.7}, "principal_values_in_HSE06_MHz": [40.3, 20.9, -9.15], "axis_of_b_in_HSE06": "0.58 -0.29 0.76", "quadrupole_coupling_eQVzz/h_MHz": {"HSE06": 0.81, "DD-PBE0": 0.81, "r²SCAN": 0.94, "PBEsol": 0.85, "PBEsol on the mesh": 0.84}, "η_in_HSE06": 0.46}, {"nucleus": "¹⁴N", "count": 1, "role": "the defect's own", "place_Å": "0.77 -0.41 0.92", "from_the_nearest_atom_with_the_most_spin_Å": 1.29, "neighbours": "1 N at 1.29 Å, 1 Ga at 2.00 Å and 2 Zn at 2.08 to 2.19 Å", "spin_on_each_atom": {"HSE06": 0.684, "DD-PBE0": 0.684, "r²SCAN": 0.668, "PBEsol": 0.635, "PBEsol on the mesh": 0.635}, "spin_in_its_sphere_in_HSE06": {"s": 0.017, "p": 0.439}, "isotropic_a_MHz": {"HSE06": 12.8, "DD-PBE0": 12.7, "r²SCAN": 22.2, "PBEsol": 8.84, "PBEsol on the mesh": 8.91}, "core's_part_of_a_in_HSE06_MHz": -17.9, "axial_b_MHz": {"HSE06": -9.28, "DD-PBE0": -9.27, "r²SCAN": -9.16, "PBEsol": -8.23, "PBEsol on the mesh": -8.22}, "principal_values_in_HSE06_MHz": [30.8, 13.4, -5.72], "quadrupole_coupling_eQVzz/h_MHz": {"HSE06": 1.29, "DD-PBE0": 1.29, "r²SCAN": 1.37, "PBEsol": 1.14, "PBEsol on the mesh": 1.14}, "η_in_HSE06": 0.58}, {"nucleus": "¹¹⁵In", "count": 1, "place_Å": "0.98 -0.60 -2.00", "from_the_nearest_atom_with_the_most_spin_Å": 2.22, "neighbours": "5 O at 2.08 to 2.31 Å and 1 N at 2.22 Å", "spin_on_each_atom": {"HSE06": 0.038, "DD-PBE0": 0.038, "r²SCAN": 0.038, "PBEsol": 0.044, "PBEsol on the mesh": 0.043}, "spin_in_its_sphere_in_HSE06": {"s": 0.016, "p": 0.02, "d": 0.012}, "isotropic_a_MHz": {"HSE06": 210, "DD-PBE0": 208, "r²SCAN": 233, "PBEsol": 286, "PBEsol on the mesh": 284}, "axial_b_MHz": {"HSE06": 13.7, "DD-PBE0": 13.7, "r²SCAN": 13.1, "PBEsol": 13.9, "PBEsol on the mesh": 13.9}, "principal_values_in_HSE06_MHz": [238, 198, 195], "axis_of_b_in_HSE06": "-0.44 0.29 0.85", "quadrupole_coupling_eQVzz/h_MHz": {"HSE06": 154, "DD-PBE0": 154, "r²SCAN": 148, "PBEsol": 149, "PBEsol on the mesh": 149}, "η_in_HSE06": 0.58}, {"nucleus": "⁶⁹Ga", "count": 1, "place_Å": "2.55 0.49 1.12", "from_the_nearest_atom_with_the_most_spin_Å": 2.81, "neighbours": "4 O at 1.87 to 2.13 Å and 1 N at 2.00 Å", "spin_on_each_atom": {"HSE06": 0.058, "DD-PBE0": 0.058, "r²SCAN": 0.059, "PBEsol": 0.065, "PBEsol on the mesh": 0.065}, "spin_in_its_sphere_in_HSE06": {"s": 0.022, "p": 0.033, "d": 0.011}, "isotropic_a_MHz": {"HSE06": 202, "DD-PBE0": 202, "r²SCAN": 225, "PBEsol": 247, "PBEsol on the mesh": 249}, "axial_b_MHz": {"HSE06": 11.8, "DD-PBE0": 11.8, "r²SCAN": 11.7, "PBEsol": 12.2, "PBEsol on the mesh": 12.2}, "principal_values_in_HSE06_MHz": [226, 191, 189], "axis_of_b_in_HSE06": "0.88 0.48 0.03", "quadrupole_coupling_eQVzz/h_MHz": {"HSE06": -16.4, "DD-PBE0": -16.4, "r²SCAN": -15.6, "PBEsol": -15.3, "PBEsol on the mesh": -15.3}, "η_in_HSE06": 0.89}, {"nucleus": "⁶⁷Zn", "count": 1, "place_Å": "0.85 -2.49 1.07", "from_the_nearest_atom_with_the_most_spin_Å": 2.83, "neighbours": "3 O at 1.96 to 2.00 Å and 1 N at 2.08 Å", "spin_on_each_atom": {"HSE06": 0.051, "DD-PBE0": 0.051, "r²SCAN": 0.056, "PBEsol": 0.064, "PBEsol on the mesh": 0.064}, "spin_in_its_sphere_in_HSE06": {"s": 0.014, "p": 0.02, "d": 0.014}, "isotropic_a_MHz": {"HSE06": 28.8, "DD-PBE0": 28.9, "r²SCAN": 31.6, "PBEsol": 36.4, "PBEsol on the mesh": 36.3}, "axial_b_MHz": {"HSE06": 2.57, "DD-PBE0": 2.58, "r²SCAN": 2.77, "PBEsol": 3.02, "PBEsol on the mesh": 3.02}, "principal_values_in_HSE06_MHz": [33.9, 26.6, 25.9], "axis_of_b_in_HSE06": "0.04 1.00 0.03", "quadrupole_coupling_eQVzz/h_MHz": {"HSE06": 10.9, "DD-PBE0": 10.9, "r²SCAN": 11.2, "PBEsol": 11.5, "PBEsol on the mesh": 11.5}, "η_in_HSE06": 0.49}, {"nucleus": "⁶⁷Zn", "count": 1, "place_Å": "-1.09 0.59 1.47", "from_the_nearest_atom_with_the_most_spin_Å": 2.01, "neighbours": "3 O at 1.89 to 2.02 Å and 2 N at 2.01 to 2.19 Å", "spin_on_each_atom": {"HSE06": 0.037, "DD-PBE0": 0.037, "r²SCAN": 0.042, "PBEsol": 0.054, "PBEsol on the mesh": 0.054}, "spin_in_its_sphere_in_HSE06": {"s": -0.006, "p": 0.002, "d": 0.032}, "isotropic_a_MHz": {"HSE06": -12.9, "DD-PBE0": -12.9, "r²SCAN": -12.2, "PBEsol": -6.05, "PBEsol on the mesh": -5.86}, "axial_b_MHz": {"HSE06": 2.78, "DD-PBE0": 2.79, "r²SCAN": 3.05, "PBEsol": 3.22, "PBEsol on the mesh": 3.21}, "principal_values_in_HSE06_MHz": [-16.3, -15.1, -7.38], "axis_of_b_in_HSE06": "-0.02 0.01 1.00", "quadrupole_coupling_eQVzz/h_MHz": {"HSE06": -24.0, "DD-PBE0": -24.0, "r²SCAN": -23.5, "PBEsol": -23.2, "PBEsol on the mesh": -23.2}, "η_in_HSE06": 0.85}, {"nucleus": "¹⁷O", "count": 1, "place_Å": "-0.71 0.48 3.45", "from_the_nearest_atom_with_the_most_spin_Å": 3.64, "neighbours": "2 Ga at 1.90 to 1.96 Å and 2 Zn at 2.02 to 2.10 Å", "spin_on_each_atom": {"HSE06": 0.015, "DD-PBE0": 0.015, "r²SCAN": 0.017, "PBEsol": 0.019, "PBEsol on the mesh": 0.019}, "spin_in_its_sphere_in_HSE06": {"s": 0.001, "p": 0.011}, "isotropic_a_MHz": {"HSE06": -6.35, "DD-PBE0": -6.36, "r²SCAN": -7.3, "PBEsol": -8.11, "PBEsol on the mesh": -8.01}, "core's_part_of_a_in_HSE06_MHz": 0.89, "axial_b_MHz": {"HSE06": -1.42, "DD-PBE0": -1.42, "r²SCAN": -1.6, "PBEsol": -1.64, "PBEsol on the mesh": -1.63}, "principal_values_in_HSE06_MHz": [-9.19, -4.98, -4.87], "axis_of_b_in_HSE06": "-0.33 0.25 0.91", "quadrupole_coupling_eQVzz/h_MHz": {"HSE06": 3.52, "DD-PBE0": 3.52, "r²SCAN": 3.4, "PBEsol": 3.31, "PBEsol on the mesh": 3.29}, "η_in_HSE06": 0.83}, {"nucleus": "¹⁷O", "count": 1, "place_Å": "2.35 0.39 3.24", "from_the_nearest_atom_with_the_most_spin_Å": 4.04, "neighbours": "2 Ga at 1.85 to 2.13 Å and 2 Zn at 2.03 to 2.04 Å", "spin_on_each_atom": {"HSE06": 0.013, "DD-PBE0": 0.013, "r²SCAN": 0.014, "PBEsol": 0.018, "PBEsol on the mesh": 0.018}, "spin_in_its_sphere_in_HSE06": {"s": 0.001, "p": 0.009}, "isotropic_a_MHz": {"HSE06": -3.52, "DD-PBE0": -3.52, "r²SCAN": -4.25, "PBEsol": -4.53, "PBEsol on the mesh": -4.61}, "core's_part_of_a_in_HSE06_MHz": 0.75, "axial_b_MHz": {"HSE06": -0.9, "DD-PBE0": -0.91, "r²SCAN": -0.99, "PBEsol": -1.11, "PBEsol on the mesh": -1.11}, "principal_values_in_HSE06_MHz": [-5.33, -2.9, -2.34], "axis_of_b_in_HSE06": "0.37 0.01 0.93", "quadrupole_coupling_eQVzz/h_MHz": {"HSE06": -2.78, "DD-PBE0": -2.78, "r²SCAN": -2.66, "PBEsol": -2.64, "PBEsol on the mesh": -2.64}, "η_in_HSE06": 0.24}], "zero_field_splitting": {"about": "It's for H = D(Sz² − S(S+1)/3) + E(Sx² − Sy²), and has only the electrons' magnetic dipole interaction, in one spin-polarised determinant. That leaves out spin–orbit coupling, which matters beside heavier atoms, or where two spins share one atom or a diatomic. It isn't corrected for spin contamination, which can change it by tens of per cent. A D or an E under about 150 MHz can be wholly the supercell's, and where E is near D/3, D's sign means little. Unless symmetry makes it zero, a small E beside a large D is rough, and is given only as a bound. It missed its check against 8 measured centres in diamond, SiC and h-BN: HSE06's median error in D's size was 42%, with 6 too large, and PBEsol's was 23%.", "D_MHz": {"HSE06": 20827, "DD-PBE0": 20804, "r²SCAN": 20746, "PBEsol": 16622}, "axis_in_HSE06": "0.59 -0.28 0.75"}, "agreement_between_methods": {"about": "Each is against HSE06. The overlap is 1 − Σ|s − s′|/Σ(|s| + |s′|) over all atoms, and is 1 where their spins are the same. The counts and the mean are over the shells above that have a principal value of 5 MHz or more in HSE06, and the mean is of the changes' sizes, in the principal value whose axis lies nearest to that of HSE06's largest. DD-PBE0 has nearly HSE06's share of exact exchange in this host, so their agreement is little test.", "DD-PBE0": {"overlap_of_the_atoms'_spins": 1.0, "shells_with_the_same_sign_of_a": "8 of 8", "same_strongest_shell": true, "mean_change_in_the_largest_principal_value_percent": 0}, "r²SCAN": {"overlap_of_the_atoms'_spins": 0.98, "shells_with_the_same_sign_of_a": "8 of 8", "same_strongest_shell": true, "mean_change_in_the_largest_principal_value_percent": 15}, "PBEsol": {"overlap_of_the_atoms'_spins": 0.94, "shells_with_the_same_sign_of_a": "8 of 8", "same_strongest_shell": true, "mean_change_in_the_largest_principal_value_percent": 27}}, "host_crystal": {"space_group": "P2/m", "primitive_cell_Å": ["6.6346 0.0248 0.0275", "-1.6479 2.8543 0.0000", "1.6985 0.9806 8.6074"], "supercell_matrix": [[-2, -3, 1], [0, 3, -1], [-1, -3, -1]], "nearest_image_Å": 13.2}, "run_times": ["a rough start in PBEsol or PBEsol+U, an HSE06 relaxation, and the couplings in HSE06 and then in the three other methods, and in PBEsol on a mesh, in VASP (168 atoms): 20,412 s on 32 vCPUs (AMD EPYC).", "a rough start in PBEsol or PBEsol+U and an HSE06 relaxation of the other state, in VASP (168 atoms): 27,488 s on 32 vCPUs (AMD EPYC)."]}